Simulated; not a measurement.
{"formula": "La3Co2B2N3", "space_group": "I4/mmm", "property": "relaxed structure and formation energy", "method": {"name": "r²SCAN", "program": "dft", "known_error": "On compounds other than oxides and halides in our tests, it missed measured formation enthalpies by 0.06 eV per atom and volumes by 1.6% on average. Its competing phases and elements may have used one too. Put on one zero, their energies agreed within 0.13 meV per atom in nine of ten, but about one magnetic run in fifty ended in another state."}, "notes": ["A learned potential took the relaxation's first steps, and DFT finished it. No distortion of lower symmetry was looked for, except any that an order of spins or orbitals brings, so the crystal may be unstable against one.", "The hull is built from a list of measured and predicted phases of these elements, in the same method. Most of those were relaxed by a learned potential and then loosely by DFT, which in a few left the potential's cell as it was.", "In our tests the cohesive energies of 22 transition metals missed by 0.4 eV per atom on average, and a compound carries its elements' errors in proportion.", "The states at the Fermi level are averaged over about 0.1 eV.", "A label such as La1 counts that element's sites, in the structure's order.", "Our list of phases has no other structure of this formula, so none was compared.", "r²SCAN puts the magnetic metals Cr, Fe and Co too low in energy beside many of their compounds, so this crystal's energy above the hull may be too high."], "values": {"formation_energy_eV_per_atom": -1.084, "energy_above_hull_meV_per_atom": 23, "cohesive_energy_eV_per_atom": 5.88, "band_gap_eV": 0.0, "states_at_fermi_level_per_eV_per_atom": 0.23, "unenhanced_sommerfeld_coefficient_mJ_per_K2_per_mol_of_atoms": 0.54, "density_g_per_cm3": 7.14, "volume_Å3_per_atom": 13.92, "magnetic_order": "none", "dimensions_of_bonding": 3, "is_polar": false, "nearest_neighbours_Å": {"B–N": 1.48, "Co–B": 2.11, "La–N": 2.55}, "neighbours": {"La1": "6 N (2 at 2.55 and 4 at 2.63 Å) and 12 La (4 at 3.72 and 8 at 3.74 Å) [LaN₆ octahedron]", "La2": "5 N (4 at 2.64 and 1 at 2.66 Å), 5 B (4 at 2.97 and 1 at 3.34 Å), 4 Co at 3.00 Å and 8 La (4 at 3.72 and 4 at 3.74 Å)", "Co": "4 B at 2.11 Å, 4 Co at 2.63 Å and 4 La at 3.00 Å [CoB₄ tetrahedron, angles 103 to 124°]", "B": "1 N at 1.48 Å and 4 Co at 2.11 Å", "N1": "6 La (4 at 2.63 and 2 at 2.66 Å)", "N2": "1 B at 1.48 Å and 5 La (1 at 2.55 and 4 at 2.64 Å)"}, "lowest_mixture_of_other_formulas": [{"formula": "La5B2N6", "space_group": "C2/m", "share_of_atoms": 0.65, "formation_energy_eV_per_atom": -1.536, "structure_is_from": "the Materials Project"}, {"formula": "LaCo2B2", "space_group": "I4/mmm", "share_of_atoms": 0.25, "formation_energy_eV_per_atom": -0.437, "structure_is_from": "the Materials Project"}, {"formula": "Co", "share_of_atoms": 0.1}], "energy_above_that_mixture_meV_per_atom": 23}, "structure": {"cell": {"a": 3.725, "c": 20.061}, "sites": [["La", "2a", 0, 0, 0], ["La", "4e", 0, 0, 0.3674], ["Co", "4d", 0, 0.5, 0.25], ["B", "4e", 0, 0, 0.2011], ["N", "2b", 0, 0, 0.5], ["N", "4e", 0, 0, 0.1271]], "relaxed_in": "r²SCAN", "before_relaxation": {"source": "a calculated one from the Alexandria database", "space_group": "I4/mmm", "cell": {"a": 3.732, "c": 20.143}, "sites": [["La", "2a", 0, 0, 0], ["La", "4e", 0, 0, 0.3682], ["Co", "4d", 0, 0.5, 0.25], ["B", "4e", 0, 0, 0.1999], ["N", "2b", 0, 0, 0.5], ["N", "4e", 0, 0, 0.1265]]}}, "notes_on_the_results": {"notes": ["Through its 6 N, La1 shares edges with 12 La, and corners with 4 La (La–N–La 180°). Through its 5 N, La2 shares edges with 8 La, and corners with 5 La (La–N–La 175 to 180°). That count leaves out Co and B.", "The formation energy is relative to double hcp La, ferromagnetic fcc Co (lower in r²SCAN than its usual form), α-rhombohedral B and N₂ molecules.", "The relaxed crystal is itself among the listed phases, one from Alexandria.", "No lower state came from starting with parallel or opposed spins.", "It has no gap, as the valence and conduction bands overlap, by at least 0.54 eV."]}, "run_times": {"relaxation_and_ground_state": ["The learned potential PET-OMat, first guess at the structure, which DFT may not use (10 atoms): 11 s on 4 vCPUs (AMD EPYC).", "r²SCAN single point, 11 runs (10 atoms): from 10 s (324 k-points, light settings) to 39 s (288 k-points, spin-polarised, light settings) on 4 vCPUs (AMD EPYC), summing to 3.7 min.", "r²SCAN single point, 6 runs (20 atoms, spin-polarised, light settings): from 13 s (162 k-points) to 23 s (196 k-points) on 16 vCPUs (AMD EPYC), summing to 1.8 min.", "r²SCAN relaxation (10 atoms, 288 k-points, 6 steps): 19 s on 4 vCPUs (AMD EPYC).", "r²SCAN relaxation (10 atoms, 675 k-points, 5 steps): 12 s on 16 vCPUs (AMD EPYC).", "r²SCAN single point with band energies, 2 runs (10 atoms, 324 k-points): 12 s (bands at 157 k-points) and 18 s (bands at 545 k-points) on 16 vCPUs (AMD EPYC).", "r²SCAN single point with band energies (10 atoms, 324 k-points, bands at 23 k-points): 13 s on 4 vCPUs (AMD EPYC).", "Together these used 57 vCPU-minutes."]}}